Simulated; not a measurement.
{"formula": "Sr(H2SO4)(HSO4)2", "space_group": "P-1", "property": "refractive index and optical absorption", "method": {"name": "r²SCAN+rVV10 by independent particles, moved to HSE06's gap, without excitons, local fields, phonons or spin–orbit coupling", "program": "dft", "known_error": "In our tests on 54 crystals with direct gaps over 1.2 eV, it missed the refractive index measured below the gap by 3% on average, while Abbe numbers were about a quarter too high, and absorption near the edge was often only half the measured."}, "notes": ["Local fields would lower the index and the absorption most for light polarised perpendicular to its layers. In our tests on four layered semiconductors, that index less the one within the layers was 0.2 to 0.6 too high, so a large birefringence may be half the real one, and a small one many times too small or of the wrong sign.", "The onsets share the error of HSE06's gap. In our tests on 19 crystals other than halides to which it gave over 6 eV, HSE06 missed the measured gap, mostly an edge of absorption, by 0.65 eV on average, and was usually too narrow.", "The remaining notes are on the crystal's structure and ground state.", "The gap in r²SCAN+rVV10 is typically 20 to 30% too narrow, by our tests."], "structure": {"cell": {"a": 5.993, "b": 8.373, "c": 9.951, "alpha": 81.84, "beta": 83.31, "gamma": 70.78}, "sites": [["Sr", "2i", 0.0015, 0.2613, 0.4431], ["H", "2i", 0.011, 0.9782, 0.8695], ["H", "2i", 0.2525, 0.5859, 0.122], ["H", "2i", 0.4449, 0.2195, 0.6653], ["H", "2i", 0.4994, 0.1539, 0.0773], ["S", "2i", 0.1241, 0.2227, 0.0595], ["S", "2i", 0.3412, 0.99, 0.6812], ["S", "2i", 0.3839, 0.5417, 0.3191], ["O", "2i", 0.0127, 0.7141, 0.057], ["O", "2i", 0.0436, 0.3142, 0.177], ["O", "2i", 0.151, 0.0318, 0.1018], ["O", "2i", 0.1609, 0.9704, 0.6034], ["O", "2i", 0.1797, 0.4975, 0.3903], ["O", "2i", 0.2892, 0.9496, 0.828], ["O", "2i", 0.2995, 0.1854, 0.6524], ["O", "2i", 0.3413, 0.7233, 0.3315], ["O", "2i", 0.3793, 0.2118, 0.0082], ["O", "2i", 0.3987, 0.5157, 0.167], ["O", "2i", 0.3906, 0.5683, 0.6363], ["O", "2i", 0.4166, 0.0994, 0.3609]], "relaxed_in": "r²SCAN+rVV10", "starting_structure": "a calculated one from the Materials Project"}, "values": {"refractive_index_at_long_wavelengths": 1.56, "electronic_permittivity": 2.42, "refractive_index_at_589_nm": 1.57, "refractive_index_at_589_nm_by_polarisation": {"along b": 1.54, "at 21° from c": 1.56, "at 25° from a": 1.59}, "birefringence_at_long_wavelengths": 0.048, "birefringence_at_589_nm": 0.049, "abbe_number": 88, "onset_of_direct_absorption_at_1_per_μm_eV": 9.27, "onset_above_band_gap_eV": 1.18, "onset_of_direct_absorption_at_10_per_μm_eV": 9.86, "direct_absorption_at_589_nm_per_μm": 0, "efficiency_of_an_ideal_solar_cell_0.5_μm_thick_by_direct_absorption_percent": 0.0}, "ground_state": {"method": "r²SCAN+rVV10", "program": "dft", "energy_above_hull_meV_per_atom": 0, "magnetic_order": "none"}, "notes_on_the_results": {"notes": ["Every transition is moved up by 1.32 eV, which makes the least direct gap 8.13 eV, as in HSE06. The band gap in HSE06 is 8.09 eV, and without phonons nothing is absorbed between the two.", "The transition across r²SCAN+rVV10's least direct gap, at Γ, is forbidden or nearly so: its Kane energy 2|p|²/m is under 0.01 eV. The first transition at that point whose mean Kane energy is 1 eV or more lies 1.59 eV higher.", "Direct absorption that is under 1 per μm, but can still matter in a thick piece, begins at the least direct gap of 8.13 eV.", "Some polarisation reaches 1 per μm at 9.09 eV, and at 9.43 eV all of them do, a spread of 0.34 eV. The first polarisation lies at 23° from a and the last at 9° from c, 83° apart.", "Up to 15 eV, the mean ε₂, smoothed, has a peak of 3.5 at 12.3 eV."]}, "run_times": {"this_property": ["HSE06 single point with band energies (40 atoms, 18 k-points, bands at 6 k-points): 46 s on 16 vCPUs (AMD EPYC).", "r²SCAN+rVV10 single point with independent-particle optics, 2 runs (40 atoms, 48 k-points): 36 s (1 k-point for the optics, 91 empty bands) and 9.5 min (130 empty bands) on 16 vCPUs (AMD EPYC).", "Together these used 2.9 vCPU-hours."]}}